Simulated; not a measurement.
{"formula": "TiNb4Tc5", "space_group": "P4/mmm", "property": "orbital make-up of the electronic states", "method": {"name": "r²SCAN, with Löwdin's projections of the states", "program": "our DFT code", "known_error": "In our tests on 61 crystals, our DFT code and VASP agreed within 0.05 eV on a centre and 1 point on a share nine times in ten, but another choice of orbitals often changes a share by 10 to 60% of itself, and typically moves a centre by 0.1 eV, or by 0.3 for an early metal's d and 0.7 for a metal's p."}, "notes": ["Our DFT code projects the states on free atoms' orbitals, made orthogonal by Löwdin's method, and our own script averages over energy, so counts and shares are approximate.", "A shell's centre is the mean energy of the middle 80% of its filled states, over all its element's atoms, and its marks are the means around their 10% and 90% points. Its count includes its share of the bonds, so a formally empty shell has one too.", "Energies are from the Fermi level, and states are counted down to −12 eV, or −17 for Ti 3d and Nb 4d. A shell may have gaps between its marks, so its centre is a mean and needn't be a level. Weight in a distant band can pull a mark far out, and the centre too.", "Densities of states are of both spins, and are converged to about 5%, except beside narrow peaks and in dips. Those at the Fermi level are averaged over about 0.1 eV, so beside a steep edge they take in its tail.", "The rest of the states lies in shells that aren't named, such as most elements' outer s, or in no orbital, as between the atoms. Most metals' empty p shells aren't projected on, so their neighbours' counts and shares take in part of that weight."], "values": {"filled_shells": {"Ti 3d": {"electrons_per_atom": 2.8, "centre_eV": -1.9, "lower_mark_eV": -3.7, "upper_mark_eV": -0.6}, "Nb 4d": {"electrons_per_atom": 4.1, "centre_eV": -2.82, "lower_mark_eV": -4.5, "upper_mark_eV": -1.0}, "Tc 4d": {"electrons_per_atom": 6.2, "centre_eV": -2.45, "lower_mark_eV": -4.2, "upper_mark_eV": -0.8}}, "states_at_the_fermi_level_per_eV_per_atom": 0.29, "mean_states_per_eV_per_atom_in_ranges_from_the_fermi_level": {"−1.5 to 0 eV": 0.95, "−0.3 to 0 eV": 0.51, "0 to 0.3 eV": 0.29, "0 to 1.5 eV": 0.59}, "shares_at_the_fermi_level_percent": {"Tc 4d": 42, "Nb 4d": 26, "Ti 3d": 7, "the rest": 25}, "states_at_the_fermi_level_per_eV_per_atom_of_its_element": {"Ti 3d": 0.21, "Nb 4d": 0.18, "Tc 4d": 0.24}}, "structure": {"cell": {"a": 3.161, "c": 15.785}, "sites": [["Ti", "1a", 0, 0, 0], ["Nb", "2g", 0, 0, 0.196], ["Nb", "2g", 0, 0, 0.3987], ["Tc", "1d", 0.5, 0.5, 0.5], ["Tc", "2h", 0.5, 0.5, 0.0987], ["Tc", "2h", 0.5, 0.5, 0.2991]], "relaxed_in": "r²SCAN", "starting_structure": "a calculated one from the Open Quantum Materials Database"}, "ground_state": {"method": "r²SCAN", "program": "our DFT code", "energy_above_hull_meV_per_atom": 8, "magnetic_order": "none"}, "notes_on_the_results": {"notes": ["Within 1.5 eV of the Fermi level the density of states, per eV and atom and averaged over about 0.1 eV, is highest (1.64) at −1.45 eV. Within 1.5 eV of the Fermi level it is lowest (0.24) at +0.40 eV."]}, "run_times": {"this_property": ["Our DFT code, r²SCAN single point with density of states (10 atoms, 363 k-points, 2,205-point k-mesh for the density of states): 42 s on 16 vCPUs (Intel Xeon)."]}}